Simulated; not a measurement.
{"formula": "SrMg2In6", "space_group": "Immm", "property": "electric field gradients and quadrupole couplings", "method": {"name": "r²SCAN", "program": "dft", "known_error": "In our tests on 74 crystals, 83 quadrupole couplings of various elements lay typically 10% from the measured ones, and within 25% four times in five, though small ones can be far off."}, "notes": ["The gradients are for atoms at rest. Vzz is the tensor's principal value of largest size. A coupling is the size of eQVzz/h, for the isotope's tabulated quadrupole moment Q (Stone, IAEA, INDC(NDS)-0833, 2021). A site's number counts its element's sites in the structure's order.", "Spin–orbit coupling is left out, which can move the gradients at and beside In. In our tests it moved some heavy elements' by next to nothing, and Bi's in Bi₂Se₃ by over half."], "caution": "Some of these results are doubtful; see the notes after them.", "structure": {"cell": {"a": 4.532, "b": 8.09, "c": 13.525}, "sites": [["Sr", "2a", 0, 0, 0], ["Mg", "4j", 0.5, 0, 0.3857], ["In", "4h", 0, 0.1762, 0.5], ["In", "8l", 0, 0.316, 0.3059]], "relaxed_in": "r²SCAN", "starting_structure": "a calculated one from the Alexandria database"}, "values": {"sites": {"Sr": {"Vzz_1e21_V_per_m2": 3.28, "asymmetry": 0.54, "isotope": "87Sr", "quadrupole_coupling_size_MHz": 24.2, "highest_NQR_line_MHz": 3.94}, "Mg": {"Vzz_1e21_V_per_m2": -0.64, "asymmetry": 0.05, "isotope": "25Mg", "quadrupole_coupling_size_MHz": 3.07, "highest_NQR_line_MHz": 0.921}, "In1": {"Vzz_1e21_V_per_m2": 1.66, "asymmetry": 0.1, "Vzz_axis": "along a", "isotope": "115In", "quadrupole_coupling_size_MHz": 31.0, "highest_NQR_line_MHz": 5.17}, "In2": {"Vzz_1e21_V_per_m2": -3.78, "asymmetry": 0.99, "isotope": "115In", "quadrupole_coupling_size_MHz": 70.5, "highest_NQR_line_MHz": 10.8}}}, "ground_state": {"method": "r²SCAN", "program": "dft", "energy_above_hull_meV_per_atom": 40, "magnetic_order": "none"}, "notes_on_the_results": {"notes": ["At In1, a coarser mesh of k-points changes the gradient by 10%.", "By Löwdin's projections, In1's p orbital along the axis of Vzz holds 1.03 electrons, and the two across it 0.83 each on average; In2's p orbital along the axis of Vzz holds 0.81 electrons, and the two across it 0.75 each on average. These counts move charge from anions to cations, so they compare only between sites with like neighbours, and to about 0.03 electron. In our tests an imbalance of under 0.2 electron followed the gradient poorly.", "At Sr and Mg, a coarser mesh of k-points may change the gradient by up to a quarter, or by 0.04 × 10²¹ V/m² where it is small.", "Where the asymmetry is near 1, Vzz's sign and axis say little."]}, "run_times": {"this_property": ["r²SCAN single point with electric field gradients, 2 runs (9 atoms): 12 s (768 k-points) and 16 s (1,600 k-points) on 16 vCPUs (AMD EPYC).", "r²SCAN single point (9 atoms, 432 k-points): 28 s on 4 vCPUs (AMD EPYC).", "Together these used 9.3 vCPU-minutes."]}}